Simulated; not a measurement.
{"subject": "a clean grain boundary", "material": "Ir (fcc)", "boundary": "Σ13 (510)[001] symmetric tilt boundary", "method": "Plane-wave PAW DFT in our DFT code, at 0 K, without vibrations or spin–orbit coupling. The cell is a periodic bicrystal of 64 atoms, with two equivalent boundaries about 12 Å apart. r²SCAN relaxed its atoms (to 0.01 eV/Å, from a shaken start in place of the program's test for saddles) and its third vector, with the other two held at r²SCAN's bulk lattice. The boundary's energy is the bicrystal's excess over the perfect crystal, on the same k-points in the plane. The work of separation is the energy to part one boundary into two faces in the same repeat, so it has no plastic work and no larger reconstruction. The faces are as the cut leaves them, and may keep part of the boundary. r²SCAN relaxed the faces on a coarser mesh, and their energy is on the bicrystal's. The values in PBEsol and RPBE are single points on r²SCAN's structures, scaled evenly to each method's own bulk volume. The bicrystal's mesh has 96 k-points, a Gaussian smearing of 0.15 eV is extrapolated to none, and the smooth cutoff's middle is 570 eV in r²SCAN, 450 eV in PBEsol and 450 eV in RPBE. The search for lower electronic states was on for these energies.", "search": "Potentials only proposed the structures. 715 trials, many with annealing, varied the grains' slide and the boundary's number of atoms, in repeats of up to 2 coincidence cells. Most ran on the learned potential NEP89, and the learned potential PET-MAD ranked the best. The first two searches, which were independent, ended on the same energy. r²SCAN relaxed 5 candidates, and this is the lowest that ended soundly, or the simplest within 0.003 J/m² plus 0.7% of it. The cut is the weakest that the potential found among 55 flat and wavy ones.", "lab_check": "This sort missed its lab check, of clean boundaries in metals. The median of three of our higher-energy boundaries stood for a polycrystal. The energies were measured hot, and ours are at 0 K. Works of separation are unchecked.", "our_tests": "These are of samples from all our crystals. Of 62 boundaries searched again, about three times as long and from other seeds, 4 fell by 3 to 5% in energy and no other by over 1%. In 30, grains 1.7 times as thick changed the energy by 1.3% on average (at most 6.5%), and the excess volume by 0.03 Å (10% of its mean). Relaxing 13 again, with no symmetry and the program's own tolerances and test for saddles, left 12 within 0.5%, while one grain of the other transformed. On six, VASP's r²SCAN was within 3% of our DFT code's in the work of separation, and in the energy within 4%, or 0.003 J/m² for a twin of 0.02.", "geometry": {"relation": "The upper grain is the lower one turned by 180° about the boundary's normal.", "disorientation_deg": 22.6, "lower_grain's_directions": {"x": "[001]", "y": "[1-50]"}, "r²SCAN_lattice_constants_A": [3.845, 3.845, 3.845], "in_series": ["symmetric tilt about [001], at 22.6° (the tilt angle, which is 0° on (100))"]}, "boundary_energy_J_m2": {"r²SCAN": 1.893, "PBEsol": 2.06, "RPBE": 1.73}, "work_of_separation_J_m2": {"r²SCAN": 4.68, "PBEsol": 4.89, "RPBE": 3.78}, "agreement": "The methods agree on the sign of the boundary's energy, and span 17% of r²SCAN's value. The methods agree on the sign of the work of separation, and span 24% of r²SCAN's value.", "r²SCAN_form": {"about": "A bond joins atoms within 3.28 Å. An atom is disturbed if its nearest shells, of twelve or more atoms, lie, as a root mean square, over a tenth of the shortest bond from their places in either grain. A hole's radius is the distance from its middle to the nearest nucleus. Counts are for one boundary.", "excess_volume_A3_per_A2": 0.39, "repeat_in_coincidence_cells": 1, "repeat's_area_A2": 37.7, "the_boundary's_plane_is": "no mirror or glide plane", "disturbed_atoms_per_nm2": 31.8, "net_bonds_missing_per_nm2": 23.9, "bonds_cut_in_separation_per_nm2": 34.5, "shortest_distances_A": {"bicrystal": {"Ir–Ir": 2.33}, "bulk": {"Ir–Ir": 2.72}}, "roomiest_hole's_radius_A": {"bicrystal": 2.37, "bulk": 1.92}}, "r²SCAN_sites": {"about": "The 12 most disturbed of the boundary's unlike sites, and then the bulk's.", "columns": ["element", "height_over_the_boundary_A", "in_each_repeat", "bonds", "shortest_bond_A", "mean_bond_A", "voronoi_volume_A3", "bader_charge_e"], "rows": [["Ir", 1.01, 1, 9, 2.33, 2.69, 15.6, -0.05], ["Ir", -1.31, 1, 9, 2.33, 2.63, 14.9, -0.02], ["Ir", -0.14, 1, 10, 2.58, 2.63, 13.9, -0.04], ["Ir", 1.19, 1, 10, 2.65, 2.71, 16.3, 0.02], ["Ir", -1.5, 1, 10, 2.61, 2.7, 15.8, 0.0], ["Ir", -0.53, 1, 11, 2.75, 2.89, 18.0, -0.01], ["Ir", -0.12, 1, 12, 2.68, 2.79, 15.5, -0.02], ["Ir", -1.9, 1, 11, 2.62, 2.7, 14.9, 0.0], ["Ir", 1.59, 1, 11, 2.61, 2.71, 15.0, 0.0], ["Ir", 2.31, 1, 10, 2.55, 2.7, 15.4, 0.01], ["Ir", 2.71, 1, 11, 2.58, 2.69, 14.5, 0.0], ["Ir", 1.87, 1, 12, 2.58, 2.78, 15.0, -0.01], ["Ir", "bulk", null, 12, 2.72, 2.72, 14.2, 0.0]]}, "r²SCAN_other_forms": [{"repeat_in_coincidence_cells": 2, "boundary_energy_J_m2": 2.052, "excess_volume_A3_per_A2": 0.4}, {"repeat_in_coincidence_cells": 2, "boundary_energy_J_m2": 2.076, "excess_volume_A3_per_A2": 0.36}], "r²SCAN_structure": {"about": "The relaxed bicrystal, in Cartesian Å. One boundary lies at z = 12.45, and the other at about 0.", "cell": [[3.845, 0.0, 0.0], [0.0, 9.803, 0.0], [0.0, 0.0, 24.902]], "atoms": ["Ir 1.92 2.00 1.01", "Ir 0.00 0.08 1.19", "Ir 1.92 7.96 1.59", "Ir 0.00 5.97 1.87", "Ir 1.92 4.20 2.31", "Ir 0.00 2.30 2.71", "Ir 1.92 0.38 3.07", "Ir 0.00 8.30 3.44", "Ir 1.92 6.44 3.80", "Ir 0.00 4.55 4.18", "Ir 1.92 2.68 4.58", "Ir 0.00 0.77 4.94", "Ir 1.92 8.69 5.35", "Ir 0.00 6.82 5.68", "Ir 1.92 4.93 6.07", "Ir 0.00 3.04 6.48", "Ir 1.92 1.18 6.80", "Ir 0.00 9.08 7.21", "Ir 1.92 7.17 7.59", "Ir 0.00 5.32 7.98", "Ir 1.92 3.44 8.36", "Ir 0.00 1.55 8.71", "Ir 1.92 9.49 9.06", "Ir 0.00 7.56 9.45", "Ir 1.92 5.66 9.94", "Ir 0.00 3.83 10.28", "Ir 1.92 1.90 10.55", "Ir 0.00 9.78 10.95", "Ir 1.92 7.95 11.14", "Ir 0.00 6.04 11.92", "Ir 0.00 2.21 12.31", "Ir 1.92 4.07 12.33", "Ir 1.92 7.80 13.46", "Ir 0.00 9.72 13.64", "Ir 1.92 1.84 14.04", "Ir 0.00 3.83 14.32", "Ir 1.92 5.61 14.76", "Ir 0.00 7.50 15.16", "Ir 1.92 9.43 15.52", "Ir 0.00 1.50 15.90", "Ir 1.92 3.37 16.25", "Ir 0.00 5.26 16.63", "Ir 1.92 7.12 17.03", "Ir 0.00 9.04 17.39", "Ir 1.92 1.11 17.80", "Ir 0.00 2.99 18.13", "Ir 1.92 4.87 18.52", "Ir 0.00 6.76 18.93", "Ir 1.92 8.63 19.26", "Ir 0.00 0.72 19.66", "Ir 1.92 2.63 20.04", "Ir 0.00 4.49 20.43", "Ir 1.92 6.36 20.81", "Ir 0.00 8.25 21.16", "Ir 1.92 0.31 21.52", "Ir 0.00 2.24 21.90", "Ir 1.92 4.14 22.39", "Ir 0.00 5.97 22.73", "Ir 1.92 7.90 23.01", "Ir 0.00 0.02 23.40", "Ir 1.92 1.85 23.59", "Ir 0.00 3.76 24.37", "Ir 0.00 7.59 24.76", "Ir 1.92 5.73 24.79"]}, "run_times": ["search for the boundary's low forms, on the learned potential NEP89 (in LAMMPS) and the learned potential PET-MAD, 2 runs: 376 to 438 s each on 16 vCPUs (AMD EPYC).", "r²SCAN relaxation of the bulk, in our DFT code (1 atoms): 14 s on 16 vCPUs (AMD EPYC).", "r²SCAN relaxation of one form of the boundary, with single points of it and of the perfect crystal, in our DFT code, 4 runs (64 to 128 atoms): 285 to 988 s each on 16 vCPUs (AMD EPYC).", "r²SCAN relaxation of one form of the boundary, with single points of it and of the perfect crystal, in our DFT code (130 atoms): 427 s on 32 vCPUs (AMD EPYC).", "r²SCAN single points of the bicrystal and the perfect crystal, in our DFT code (64 atoms): 2,113 s on 16 vCPUs (AMD EPYC).", "search for the weakest cut, on the learned potential PET-MAD (64 atoms): 49 s on 16 vCPUs (AMD EPYC).", "r²SCAN relaxation and single point of the cleaved cell, in our DFT code (64 atoms): 1,210 s on 16 vCPUs (AMD EPYC).", "PBEsol relaxation of the bulk, in our DFT code (1 atoms): 16 s on 16 vCPUs (AMD EPYC).", "PBEsol single points of the bicrystal and the perfect crystal, in our DFT code (64 atoms): 722 s on 16 vCPUs (AMD EPYC).", "PBEsol single point of the cleaved cell, in our DFT code (64 atoms): 335 s on 16 vCPUs (AMD EPYC).", "RPBE relaxation of the bulk, in our DFT code (1 atoms): 12 s on 16 vCPUs (AMD EPYC).", "RPBE single points of the bicrystal and the perfect crystal, in our DFT code (64 atoms): 728 s on 16 vCPUs (AMD EPYC).", "RPBE single point of the cleaved cell, in our DFT code (64 atoms): 366 s on 16 vCPUs (AMD EPYC).", "r²SCAN single points of the bicrystal and the perfect crystal, in our DFT code, 2 runs (128 to 130 atoms): 2,155 to 2,806 s each on 32 vCPUs (AMD EPYC)."]}